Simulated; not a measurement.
{"formula": "Ca2In2S5", "space_group": "P-3m1", "property": "infrared spectrum", "method": {"name": "r²SCAN+rVV10, from the harmonic vibrations at Γ and the Born charges, with the response to a field in r²SCAN", "program": "dft", "known_error": "In our tests of r²SCAN on 200 measured infrared and Raman lines of 41 crystals, half of the frequencies were within 1.6% and nine in ten within 7%, soft ones worst, but no intensity was compared with a measurement."}, "notes": ["By symmetry, the optical modes are 4A1g + 4Eg, seen in Raman spectra alone; and 4A2u + 4Eu, seen in infrared spectra alone.", "Only a few kinds of bond are examined in naming a mode's motion, so it may also stretch others.", "The lines are at their harmonic, transverse frequencies. Stability away from Γ wasn't calculated. Intensities are areas, averaged over directions and for a mole of the formula as it's written. A relative one has the largest as 100, and is null where symmetry forbids the line. Brackets give the direction of the field that is absorbed. Only the main shares of the kinetic energy are given.", "The remaining notes are on the crystal's structure and ground state.", "The gap in r²SCAN+rVV10 is typically 20 to 30% too narrow, by our tests."], "structure": {"cell": {"a": 4.014, "c": 16.074}, "sites": [["Ca", "2d", "1/3", "2/3", 0.1024], ["In", "2d", "1/3", "2/3", 0.6567], ["S", "1a", 0, 0, 0], ["S", "2d", "1/3", "2/3", 0.4081], ["S", "2d", "1/3", "2/3", 0.8041]], "relaxed_in": "r²SCAN+rVV10", "starting_structure": "a calculated one, made by putting other elements into a structure from the Materials Project or the Crystallography Open Database and relaxing it with the learned potential PET-OMat"}, "values": {"infrared_active_lines": 8, "strongest_line_cm-1": 239, "its_intensity_km_per_mol": 1908, "total_intensity_km_per_mol": 3228, "highest_polar_longitudinal_frequency_cm-1": 421, "lines": [{"frequency_cm-1": 31, "symmetry": "Eg", "relative_intensity": null, "raman_active": true, "kinetic_energy": "In 81%, S 19%"}, {"frequency_cm-1": 31, "symmetry": "Eu (⊥ c)", "relative_intensity": 1, "raman_active": false, "kinetic_energy": "S 40%, In 31%, Ca 29%"}, {"frequency_cm-1": 71, "symmetry": "A1g", "relative_intensity": null, "raman_active": true, "kinetic_energy": "In 66%, S 30%"}, {"frequency_cm-1": 90, "symmetry": "Eg", "relative_intensity": null, "raman_active": true, "kinetic_energy": "S 58%, Ca 42%"}, {"frequency_cm-1": 151, "symmetry": "A2u (∥ c)", "relative_intensity": 0, "raman_active": false, "kinetic_energy": "S 43%, Ca 43%"}, {"frequency_cm-1": 182, "symmetry": "Eu (⊥ c)", "relative_intensity": 1, "raman_active": false, "kinetic_energy": "S 97%"}, {"frequency_cm-1": 224, "symmetry": "Eg", "relative_intensity": null, "raman_active": true, "kinetic_energy": "Ca 57%, S 43%"}, {"frequency_cm-1": 237, "symmetry": "A2u (∥ c)", "relative_intensity": 14, "raman_active": false, "kinetic_energy": "S 79%, In 20%"}, {"frequency_cm-1": 239, "symmetry": "Eu (⊥ c)", "relative_intensity": 100, "raman_active": false, "kinetic_energy": "S 52%, Ca 45%"}, {"frequency_cm-1": 244, "symmetry": "A1g", "relative_intensity": null, "raman_active": true, "kinetic_energy": "S 52%, Ca 48%"}, {"frequency_cm-1": 247, "symmetry": "Eu (⊥ c)", "relative_intensity": 14, "raman_active": false, "kinetic_energy": "S 77%, In 17%", "motion": "stretches In–S"}, {"frequency_cm-1": 249, "symmetry": "Eg", "relative_intensity": null, "raman_active": true, "kinetic_energy": "S 81%, In 18%", "motion": "stretches In–S"}, {"frequency_cm-1": 272, "symmetry": "A1g", "relative_intensity": null, "raman_active": true, "kinetic_energy": "Ca 40%, S 39%, In 21%"}, {"frequency_cm-1": 307, "symmetry": "A2u (∥ c)", "relative_intensity": 16, "raman_active": false, "kinetic_energy": "S 58%, Ca 39%"}, {"frequency_cm-1": 390, "symmetry": "A2u (∥ c)", "relative_intensity": 22, "raman_active": false, "kinetic_energy": "S 86%", "motion": "stretches In–S"}, {"frequency_cm-1": 421, "symmetry": "A1g", "relative_intensity": null, "raman_active": true, "kinetic_energy": "S 79%", "motion": "stretches In–S"}]}, "ground_state": {"method": "r²SCAN+rVV10", "program": "dft", "energy_above_hull_meV_per_atom": 40, "magnetic_order": "none"}, "notes_on_the_results": {"notes": ["The Born charges, as means over directions and each element's atoms, are 2.34 for Ca, 2.80 for In and −2.05 for S. A line's dipole needn't follow from the mean Born charges, since their principal values run from −2.49 to −1.18 for S."]}, "run_times": {"this_property": ["r²SCAN+rVV10 finite-difference Γ-point phonons with their ground state, 2 runs (9 atoms): 73 s (144 k-points) and 73 s (441 k-points) on 16 vCPUs.", "r²SCAN DFPT permittivity and Born charges with their ground state (9 atoms, 144 k-points, further k-points of its own for the field's response): 96 s on 4 vCPUs (Intel Xeon Platinum 8259CL).", "Together these used 45 vCPU-minutes."]}}